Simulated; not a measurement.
{"subject": "a clean grain boundary", "material": "Al (fcc)", "boundary": "Σ9 (552)/(-1-12)[1-10] asymmetric tilt boundary", "method": "Plane-wave PAW DFT in our DFT code, at 0 K, without vibrations or spin–orbit coupling. The cell is a periodic bicrystal of 127 atoms, with two equivalent boundaries about 18 Å apart. r²SCAN relaxed its atoms (to 0.01 eV/Å, from a shaken start in place of the program's test for saddles) and its third vector, with the other two held at r²SCAN's bulk lattice. The boundary's energy is the bicrystal's excess over the perfect crystal, on the same k-points in the plane. The work of separation is the energy to part one boundary into two faces in the same repeat, so it has no plastic work and no larger reconstruction. The faces are as the cut leaves them, and may keep part of the boundary. r²SCAN relaxed the faces on a coarser mesh, and their energy is on the bicrystal's. The values in PBEsol and RPBE are single points on r²SCAN's structures, scaled evenly to each method's own bulk volume. The bicrystal's mesh has 72 k-points, a Gaussian smearing of 0.15 eV is extrapolated to none, and the smooth cutoff's middle is 450 eV in r²SCAN, 450 eV in PBEsol and 450 eV in RPBE. The search for lower electronic states was on for these energies.", "search": "Potentials only proposed the structures. 3,303 trials, many with annealing, varied the grains' slide and the boundary's number of atoms, in repeats of up to 2 coincidence cells. Most ran on the learned potential NEP89, and the learned potential PET-MAD ranked the best. The first two searches, which were independent, ended on the same energy. r²SCAN relaxed 4 candidates, and this is the lowest that ended soundly, or the simplest within 0.003 J/m² plus 0.7% of it. The cut is the weakest that the potential found among 76 flat and wavy ones, with the two weakest compared in r²SCAN.", "lab_check": "This sort missed its lab check, of clean boundaries in metals. The median of three of our higher-energy boundaries stood for a polycrystal. The energies were measured hot, and ours are at 0 K. Works of separation are unchecked.", "our_tests": "These are of samples from all our crystals. Of 62 boundaries searched again, about three times as long and from other seeds, 4 fell by 3 to 5% in energy and no other by over 1%. In 30, grains 1.7 times as thick changed the energy by 1.3% on average (at most 6.5%), and the excess volume by 0.03 Å (10% of its mean). Relaxing 13 again, with no symmetry and the program's own tolerances and test for saddles, left 12 within 0.5%, while one grain of the other transformed. On six, VASP's r²SCAN was within 3% of our DFT code's in the work of separation, and in the energy within 4%, or 0.003 J/m² for a twin of 0.02.", "geometry": {"disorientation_deg": 38.9, "lower_grain's_directions": {"x": "[1-10]", "y": "[11-5]"}, "r²SCAN_lattice_constants_A": [3.995, 3.995, 3.995], "in_series": ["the misorientation of the (114) twin, on other planes through [1-10], at 54.7° (the plane's inclination to (114))"]}, "boundary_energy_J_m2": {"r²SCAN": 0.601, "PBEsol": 0.516, "RPBE": 0.454}, "work_of_separation_J_m2": {"r²SCAN": 1.56, "PBEsol": 1.72, "RPBE": 1.29}, "agreement": "The methods agree on the sign of the boundary's energy, and span 24% of r²SCAN's value. The methods agree on the sign of the work of separation, and span 28% of r²SCAN's value.", "r²SCAN_plain_faces": {"about": "r²SCAN relaxed the perfect crystal's slab, 14 Å thick or more and in its smallest repeat, at the flat cut on this plane that the potential found weakest. Where the grains' planes differ, it's the mean of their two slabs. The work to those faces is the work of that cleaving less the boundary's energy.", "work_of_cleaving_the_perfect_crystal_J_m2": 2.16, "work_of_separation_to_those_faces_J_m2": 1.55}, "r²SCAN_form": {"about": "A bond joins atoms within 3.41 Å. An atom is disturbed if its nearest shells, of twelve or more atoms, lie, as a root mean square, over a tenth of the shortest bond from their places in either grain. A hole's radius is the distance from its middle to the nearest nucleus. Counts are for one boundary.", "excess_volume_A3_per_A2": 0.39, "repeat_in_coincidence_cells": 1, "repeat's_area_A2": 58.6, "the_boundary's_plane_is": "no mirror or glide plane", "disturbed_atoms_per_nm2": 30.7, "net_bonds_missing_per_nm2": 18.8, "bonds_cut_in_separation_per_nm2": 35.8, "shortest_distances_A": {"bicrystal": {"Al–Al": 2.57}, "bulk": {"Al–Al": 2.82}}, "roomiest_hole's_radius_A": {"bicrystal": 2.19, "bulk": 2.0}}, "r²SCAN_sites": {"about": "The 12 most disturbed of the boundary's unlike sites, and then the bulk's.", "columns": ["element", "height_over_the_boundary_A", "in_each_repeat", "bonds", "shortest_bond_A", "mean_bond_A", "voronoi_volume_A3"], "rows": [["Al", 0.5, 1, 11, 2.73, 2.87, 17.3], ["Al", -0.71, 1, 10, 2.76, 2.79, 17.1], ["Al", -0.63, 1, 12, 2.8, 2.91, 17.7], ["Al", 1.7, 1, 11, 2.82, 2.87, 17.6], ["Al", 0.44, 1, 10, 2.64, 2.75, 16.2], ["Al", -1.91, 1, 11, 2.76, 2.83, 16.9], ["Al", 0.61, 1, 10, 2.57, 2.79, 17.0], ["Al", 1.26, 1, 11, 2.76, 2.8, 16.5], ["Al", -1.96, 1, 10, 2.57, 2.76, 16.3], ["Al", -1.14, 1, 11, 2.64, 2.82, 16.5], ["Al", 1.91, 1, 11, 2.8, 2.86, 17.6], ["Al", 1.1, 1, 10, 2.7, 2.81, 17.7], ["Al", "bulk", null, 12, 2.82, 2.82, 15.9]]}, "r²SCAN_other_forms": [{"repeat_in_coincidence_cells": 1, "boundary_energy_J_m2": 0.615, "excess_volume_A3_per_A2": 0.36}, {"repeat_in_coincidence_cells": 1, "boundary_energy_J_m2": 0.62, "excess_volume_A3_per_A2": 0.38}], "r²SCAN_structure": {"about": "The relaxed bicrystal, in Cartesian Å. One boundary lies at z = 17.65, and the other at about -2.", "cell": [[2.825, 0.0, 0.0], [0.0, 20.757, 0.0], [1.412, 7.315, 35.306]], "atoms": ["Al 1.41 16.51 0.40", "Al 2.82 1.93 0.44", "Al 2.82 10.38 0.65", "Al 2.82 18.87 1.00", "Al 1.41 4.23 1.07", "Al 1.41 12.62 1.50", "Al 2.82 6.54 1.87", "Al 1.41 21.07 2.11", "Al 2.82 14.97 2.30", "Al 1.41 8.85 2.60", "Al 2.82 2.69 3.03", "Al 1.41 17.31 3.07", "Al 2.82 11.13 3.42", "Al 1.41 5.00 3.77", "Al 2.82 19.56 3.95", "Al 1.41 13.44 4.21", "Al 2.82 7.31 4.56", "Al 1.41 1.12 4.84", "Al 2.82 15.76 5.01", "Al 1.41 9.61 5.35", "Al 2.82 3.46 5.69", "Al 1.41 18.05 5.85", "Al 2.82 11.91 6.14", "Al 1.41 5.77 6.48", "Al 2.82 20.36 6.70", "Al 1.41 14.22 6.93", "Al 2.82 8.08 7.29", "Al 1.41 1.92 7.56", "Al 2.82 16.52 7.74", "Al 1.41 10.38 8.07", "Al 2.82 4.24 8.40", "Al 1.41 18.84 8.58", "Al 2.82 12.68 8.85", "Al 1.41 6.54 9.21", "Al 2.82 21.16 9.44", "Al 1.41 14.98 9.66", "Al 2.82 8.84 10.00", "Al 1.41 2.71 10.29", "Al 2.82 17.30 10.45", "Al 1.41 11.15 10.79", "Al 2.82 4.99 11.13", "Al 1.41 19.64 11.30", "Al 2.82 13.44 11.58", "Al 1.41 7.32 11.93", "Al 2.82 21.96 12.19", "Al 1.41 15.76 12.37", "Al 2.82 9.63 12.72", "Al 1.41 3.44 13.07", "Al 2.82 18.07 13.11", "Al 1.41 11.91 13.54", "Al 2.82 5.79 13.84", "Al 1.41 20.45 14.03", "Al 2.82 14.22 14.27", "Al 1.41 8.14 14.64", "Al 1.41 16.53 15.07", "Al 2.82 22.64 15.14", "Al 2.82 10.38 15.49", "Al 2.82 18.82 15.70", "Al 1.41 4.25 15.74", "Al 1.41 12.72 16.25", "Al 2.82 6.69 16.51", "Al 2.82 15.01 16.94", "Al 1.41 20.93 17.03", "Al 1.41 8.89 17.60", "Al 2.82 4.58 18.10", "Al 2.82 11.25 18.16", "Al 2.82 18.62 18.26", "Al 1.41 23.13 18.75", "Al 1.41 16.33 18.91", "Al 2.82 7.11 19.35", "Al 2.82 13.97 19.56", "Al 2.82 20.92 19.66", "Al 1.41 4.81 20.44", "Al 1.41 11.73 20.45", "Al 1.41 18.64 20.62", "Al 2.82 9.41 21.00", "Al 2.82 23.25 21.24", "Al 2.82 16.32 21.32", "Al 1.41 7.13 21.90", "Al 1.41 14.02 22.05", "Al 1.41 20.96 22.12", "Al 2.82 4.81 22.85", "Al 2.82 11.72 22.85", "Al 2.82 18.65 23.01", "Al 1.41 9.40 23.54", "Al 1.41 23.26 23.70", "Al 1.41 16.34 23.75", "Al 2.82 7.11 24.39", "Al 2.82 14.03 24.50", "Al 2.82 20.96 24.58", "Al 1.41 11.71 25.27", "Al 1.41 25.56 25.29", "Al 1.41 18.66 25.44", "Al 2.82 9.41 26.01", "Al 2.82 23.26 26.16", "Al 2.82 16.36 26.18", "Al 1.41 7.11 26.86", "Al 1.41 14.04 26.94", "Al 1.41 20.96 27.06", "Al 2.82 11.73 27.70", "Al 2.82 25.57 27.74", "Al 2.82 18.67 27.91", "Al 1.41 9.42 28.44", "Al 1.41 16.36 28.60", "Al 1.41 23.26 28.60", "Al 2.82 7.11 29.32", "Al 2.82 14.05 29.39", "Al 2.82 20.94 29.55", "Al 1.41 11.75 30.12", "Al 1.41 25.58 30.21", "Al 1.41 18.66 30.45", "Al 2.82 9.43 30.83", "Al 2.82 16.35 31.00", "Al 2.82 23.26 31.01", "Al 1.41 7.15 31.79", "Al 1.41 14.10 31.89", "Al 1.41 20.96 32.10", "Al 2.82 11.74 32.53", "Al 2.82 25.70 32.69", "Al 1.41 9.46 33.18", "Al 1.41 16.82 33.29", "Al 1.41 23.50 33.35", "Al 2.82 19.19 33.85", "Al 2.82 7.15 34.42", "Al 1.41 13.06 34.50", "Al 1.41 21.38 34.94", "Al 2.82 15.35 35.20"]}, "run_times": ["search for the boundary's low forms, on the learned potential NEP89 (in LAMMPS) and the learned potential PET-MAD, 2 runs: 1,366 to 1,369 s each on 16 vCPUs (Intel Xeon).", "r²SCAN relaxation of the bulk, in our DFT code (1 atoms): 8 s on 16 vCPUs (AMD EPYC).", "r²SCAN relaxation of one form of the boundary, with single points of it and of the perfect crystal, in our DFT code, 4 runs (126 to 129 atoms): 240 to 547 s each on 16 vCPUs (AMD EPYC, Intel Xeon).", "r²SCAN single points of the bicrystal and the perfect crystal, in our DFT code, 3 runs (63 to 127 atoms): 896 to 1,147 s each on 32 vCPUs (AMD EPYC 9755).", "search for the weakest cut, on the learned potential PET-MAD (127 atoms): 160 s on 16 vCPUs (AMD EPYC).", "r²SCAN relaxation and single point of the cleaved cell, in our DFT code, 2 runs (127 atoms): 427 to 446 s each on 32 vCPUs (AMD EPYC 9755).", "PBEsol relaxation of the bulk, in our DFT code (1 atoms): 8 s on 16 vCPUs (AMD EPYC).", "PBEsol single points of the bicrystal and the perfect crystal, in our DFT code (127 atoms): 974 s on 16 vCPUs (Intel Xeon 6975P-C).", "PBEsol single point of the cleaved cell, in our DFT code (127 atoms): 386 s on 32 vCPUs (AMD EPYC 9755).", "RPBE relaxation of the bulk, in our DFT code (1 atoms): 9 s on 16 vCPUs (AMD EPYC).", "RPBE single points of the bicrystal and the perfect crystal, in our DFT code (127 atoms): 1,431 s on 16 vCPUs (Intel Xeon).", "RPBE single point of the cleaved cell, in our DFT code (127 atoms): 292 s on 32 vCPUs (AMD EPYC 9755).", "search for the perfect crystal's weakest flat cut, on the learned potential PET-MAD (52 atoms): 19 s on 8 vCPUs (Intel Xeon).", "r²SCAN relaxation and single point of the cleaved cell, in our DFT code (52 atoms): 136 s on 16 vCPUs (Intel Xeon).", "r²SCAN relaxation and single point of the cleaved cell, in our DFT code (18 atoms): 71 s on 8 vCPUs (Intel Xeon)."]}